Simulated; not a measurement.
{"formula": "MnPdIrO6", "space_group": "P-31c", "property": "relaxed structure and formation energy", "method": {"name": "r²SCAN+U (U = 1.7 eV on Mn)", "program": "our DFT code", "known_error": "On oxides and halides with a U in our tests, it missed measured formation enthalpies by 0.03 eV per atom and volumes by 1% on average. Its competing phases and elements may have used any of our builds. Put on one zero, their energies agreed within 0.13 meV per atom in nine of ten, but about one magnetic run in fifty ended in another state."}, "notes": ["A learned potential took the relaxation's first steps, and DFT finished it. No distortion of lower symmetry was looked for, except any that an order of spins or orbitals brings, so the crystal may be unstable against one.", "The hull is built from a list of measured and predicted phases of these elements, in the same method. Most of those were relaxed by a learned potential and then loosely by DFT, which in a few left the potential's cell as it was.", "The energies of the metals with a U, and of O₂, F₂ and Cl₂, each have a shift that is fitted to measured formation enthalpies.", "Our list of phases has no other structure of this formula, so none was compared.", "The magnetic orders were compared without spin–orbit coupling, which is strong on Ir, and can change which is lowest.", "r²SCAN+U can choose the wrong magnetic order, or give one to a crystal that really has none."], "caution": "Some of these results are doubtful; see the notes after them.", "values": {"formation_energy_eV_per_atom": -1.036, "energy_above_hull_meV_per_atom": 121, "band_gap_eV": 0.0, "states_at_fermi_level_per_eV_per_atom": 0.15, "unenhanced_sommerfeld_coefficient_mJ_per_K2_per_mol_of_atoms": 0.36, "density_g_per_cm3": 7.65, "volume_Å3_per_atom": 10.85, "magnetic_order": "ferrimagnetic", "kind_of_order_is_decided_in_this_method": true, "net_moment_μB_per_formula_unit": 2.0, "formation_energy_with_spin_orbit_eV_per_atom": -1.049, "band_gap_with_spin_orbit_eV": 0.0, "states_at_fermi_level_with_spin_orbit_per_eV_per_atom": 0.15, "dimensions_of_bonding": 3, "is_polar": false, "nearest_neighbours_Å": {"Ir–O": 1.94, "Pd–O": 2.0, "Mn–O": 2.09}, "neighbours": {"Mn": "6 O at 2.09 Å [MnO₆ octahedron, angles 86 to 94°]", "Pd": "6 O at 2.00 Å [PdO₆ octahedron, angles 82 to 94°]", "Ir": "6 O at 1.94 Å [IrO₆ octahedron, angles 85 to 93°]", "O": "1 Ir at 1.94 Å, 1 Pd at 2.00 Å and 1 Mn at 2.09 Å"}, "shortest_distances_of_other_pairs_Å": {"Pd–Ir": 2.93, "Mn–Pd": 3.66, "Mn–Ir": 3.66}, "lowest_mixture_of_other_formulas": [{"formula": "PdIrO4", "space_group": "P2/m", "share_of_atoms": 0.667, "formation_energy_eV_per_atom": -0.817, "structure_is_from": "our own calculations"}, {"formula": "MnO2", "space_group": "P4_2/mnm", "share_of_atoms": 0.333, "formation_energy_eV_per_atom": -1.836, "structure_is_from": "the Materials Project"}], "energy_above_that_mixture_meV_per_atom": 121}, "structure": {"cell": {"a": 5.074, "c": 8.756}, "sites": [["Mn", "2b", 0, 0, 0], ["Pd", "2c", "1/3", "2/3", 0.25], ["Ir", "2d", "2/3", "1/3", 0.25], ["O", "12i", 0.0084, 0.3523, 0.6283]], "relaxed_in": "r²SCAN+U (U = 1.7 eV on Mn)", "before_relaxation": {"source": "a calculated one from the Alexandria database", "space_group": "P-31c", "cell": {"a": 5.165, "c": 9.008}, "sites": [["Mn", "2b", 0, 0, 0], ["Pd", "2c", "1/3", "2/3", 0.25], ["Ir", "2d", "2/3", "1/3", 0.25], ["O", "12i", 0.0101, 0.3571, 0.63]]}}, "notes_on_the_results": {"notes": ["The values with spin–orbit coupling rest on a further run, with no atom moved and the spins started along c. All the others leave it out. In our tests on six compounds, our DFT code and VASP differed by 0.01 eV per atom on average in the coupling's effect on the formation energy. The coupling's change in the states at the Fermi level is only rough, above all near a band's edge, since its tetrahedra aren't corrected for the bands' curvature. The states vary steeply with energy near the Fermi level, so their average can be far from the density at that level itself.", "The states at the Fermi level are averaged over about 0.1 eV. Its bands overlap so little that this average may be what gives it most of them, so they and the Sommerfeld coefficient are only rough.", "Through its 6 O, Mn shares corners with 6 Pd and 6 Ir. Through its 6 O, Pd shares edges with 3 Ir, and corners with 6 Mn. Through its 6 O, Ir shares edges with 3 Pd, and corners with 6 Mn.", "The formation energy is relative to Mn's fitted energy, fcc Pd (ferromagnetic in r²SCAN, unlike the real metal; the moments lower that metal by about 10 meV per Pd atom), fcc Ir and O₂'s fitted energy.", "Occupations of the d shells' natural orbitals, out of 1 for each spin, with U = 1.7 eV on Mn: Mn, majority 0.99 × 2, 0.98, 0.85 × 2 and minority 0.13 × 2, 0.05, 0.04 × 2.", "The electrons with a U may settle in several states, and this is the lowest that a search found in this cell.", "It has no gap, as the valence and conduction bands overlap, by at least 0.13 eV.", "With spin–orbit coupling it has no gap, as the valence and conduction bands, of both spins together, overlap by at least 0.04 eV. Without it there is none, as they overlap by at least 0.13 eV. The two overlaps come from different k-points, so a change in them needn't all be the coupling's.", "The crystal comes out as a metal with its U, which suits insulators: a U favours moments, and an order of charges or orbitals that would open a gap can be missed.", "In r²SCAN+U, opposed spins were also started from a structure in which octahedra of Mn had been given a Jahn–Teller distortion. Of those five starts, the lowest that still had large spins opposed to each other relaxes to a state that is antiferromagnetic, and lies 63 meV per Mn or Ir atom above the ground state. From there, the ground state's own order relaxes to no clearly lower state.", "r²SCAN+U can leave a compound of trivalent Mn without a gap, and in another magnetic order, where the real one is an insulating antiferromagnet."]}, "run_times": {"relaxation_and_ground_state": ["The learned potential PET-OMat, first guess at the structure, which DFT may not use (18 atoms): 9 s on 4 vCPUs (Intel Xeon).", "Our DFT code, r²SCAN+U single point, 12 runs (18 atoms, 48 k-points, spin-polarised): from 12 s (light settings) to 41 s on 4 vCPUs (AMD EPYC), summing to 4.5 min.", "Our DFT code, r²SCAN+U single point, 15 runs (spin-polarised): from 7 s (18 atoms, 196 k-points, light settings) to 1.9 min (72 atoms, 112 k-points) on 16 vCPUs (AMD EPYC), summing to 6.4 min.", "Our DFT code, r²SCAN+U search for the lowest filling of the orbitals, 2 runs (18 atoms, 18 k-points, spin-polarised, light settings): 16 to 60 s each on 4 vCPUs (AMD EPYC).", "Our DFT code, r²SCAN+U relaxation (18 atoms, 320 k-points, spin-polarised, 6 steps): 3.3 min on 16 vCPUs (AMD EPYC).", "Our DFT code, r²SCAN+U single point (18 atoms, 196 k-points, spin-polarised, light settings): 68 s on 16 vCPUs (AMD EPYC).", "Our DFT code, r²SCAN+U relaxation, 2 runs (spin-polarised): 55 s (36 atoms, 90 k-points, 6 steps) and 3.5 min (72 atoms, 60 k-points, 7 steps) on 16 vCPUs (AMD EPYC).", "Our DFT code, r²SCAN+U single point with band energies, 5 runs (18 atoms, 600 k-points, spin-polarised): from 15 s (bands at 36 k-points) to 44 s (bands at 476 k-points) on 16 vCPUs (AMD EPYC), summing to 2.0 min.", "Our DFT code, r²SCAN+U single point with density of states (18 atoms, 144 k-points, 1,152-point k-mesh for the density of states, spin-polarised): 16 s on 16 vCPUs (AMD EPYC).", "Our DFT code, r²SCAN+U+SOC single point with density of states (18 atoms, 144 k-points, 1,152-point k-mesh for the density of states): 46 s on 16 vCPUs (AMD EPYC).", "Our DFT code, r²SCAN+U+SOC single point with band energies (18 atoms, 144 k-points, bands at 19 k-points): 21 s on 16 vCPUs (AMD EPYC).", "Our DFT code, r²SCAN+U single point, 8 runs (spin-polarised): from 21 s (18 atoms, 144 k-points, light settings) to 1.7 min (36 atoms, 224 k-points) on 16 vCPUs (Intel Xeon), summing to 5.5 min.", "Our DFT code, r²SCAN+U relaxation, 3 runs (spin-polarised): from 46 s (18 atoms, 180 k-points, 7 steps) to 2.9 min (18 atoms, 600 k-points, 2 steps) on 16 vCPUs (Intel Xeon), summing to 6.1 min.", "Together these used 8.4 vCPU-hours."]}}